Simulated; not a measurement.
{"formula": "InGaP2", "space_group": "I-42d", "property": "relaxed structure and formation energy", "method": {"name": "r²SCAN", "program": "dft", "known_error": "On compounds other than oxides and halides in our tests, it missed measured formation enthalpies by 0.06 eV per atom and volumes by 1.6% on average. Its competing phases and elements may have used one too. Put on one zero, their energies agreed within 0.13 meV per atom in nine of ten, but about one magnetic run in fifty ended in another state."}, "notes": ["A learned potential took the relaxation's first steps, and DFT finished it. No distortion of lower symmetry was looked for, except any that an order of spins or orbitals brings, so the crystal may be unstable against one.", "The hull is built from a list of measured and predicted phases of these elements, in the same method. Most of those were relaxed by a learned potential and then loosely by DFT, which in a few left the potential's cell as it was.", "The gap in r²SCAN is typically 20 to 30% too narrow, by our tests."], "caution": "Some of these results are doubtful; see the notes after them.", "values": {"formation_energy_eV_per_atom": -0.44, "energy_above_hull_meV_per_atom": 12, "cohesive_energy_eV_per_atom": 3.44, "band_gap_eV": 1.6, "gap_is_direct": true, "least_direct_gap_eV": 1.6, "density_g_per_cm3": 4.48, "volume_Å3_per_atom": 22.82, "magnetic_order": "none", "dimensions_of_bonding": 3, "is_polar": false, "nearest_neighbours_Å": {"Ga–P": 2.37, "In–P": 2.55}, "neighbours": {"In": "4 P at 2.55 Å [InP₄ tetrahedron]", "Ga": "4 P at 2.37 Å [GaP₄ tetrahedron]", "P": "2 Ga at 2.37 Å and 2 In at 2.55 Å"}, "lowest_mixture_of_other_formulas": [{"formula": "GaP", "space_group": "F-43m", "share_of_atoms": 0.5, "formation_energy_eV_per_atom": -0.526, "structure_is_from": "the Materials Project"}, {"formula": "InP", "space_group": "F-43m", "share_of_atoms": 0.5, "formation_energy_eV_per_atom": -0.378, "structure_is_from": "the Materials Project"}], "energy_above_that_mixture_meV_per_atom": 12}, "measured": ["Measured on Ga0.5In0.5P (alloy, F-43m): band gap 1.85 eV (direct).", "Measured on Ga0.5In0.5P (alloy, F-43m): band gap 1.92 eV (298 K, totally disordered alloy, near 1:1 Ga:In).", "Measured on InGaP2 (alloy, F-43m): band gap 1.9 eV (295 K).", "Measured on Ga0.5In0.5P (alloy, F-43m): band gap 1.9 eV (298 K, direct, random alloy (disordered Ga/In)).", "Measured on GaInP2 (phase not stated): band gap 1.86 eV (lattice-matched to GaAs; varies with ordering)."], "structure": {"cell": {"a": 5.69, "c": 11.279}, "sites": [["In", "4a", 0, 0, 0], ["Ga", "4b", 0, 0, 0.5], ["P", "8d", 0.2771, 0.25, 0.125]], "relaxed_in": "r²SCAN", "before_relaxation": {"source": "a calculated one from the Alexandria database", "space_group": "I-42d", "cell": {"a": 5.737, "c": 11.383}, "sites": [["In", "4a", 0, 0, 0], ["Ga", "4b", 0, 0, 0.5], ["P", "8d", 0.2766, 0.25, 0.125]]}}, "notes_on_the_results": {"notes": ["Through its 4 P, In shares corners with 4 In (In–P–In 104°) and 8 Ga. Through its 4 P, Ga shares corners with 8 In and 4 Ga (Ga–P–Ga 115°).", "The formation energy is relative to tetragonal In, α-Ga and black P (measured enthalpies usually start from red P or else from white P, which lies higher).", "Learned potentials relaxed some other structures of this formula and put them higher, and DFT didn't calculate them, so one may still be lower. The nearest is in space group R3m, and is estimated to lie about 30 meV per atom higher.", "The relaxed crystal is itself among the listed phases, one from Alexandria.", "No moments survive from a start with parallel spins.", "The band gap is direct, at Γ."]}, "run_times": {"relaxation_and_ground_state": ["The learned potential PET-MAD, first guess at the structure, which DFT may not use (8 atoms): 9 s on 4 vCPUs (Intel Xeon).", "r²SCAN single point, 2 runs (8 atoms): 5 s (200 k-points) and 11 s (75 k-points, spin-polarised) on 4 vCPUs (AMD EPYC).", "r²SCAN relaxation (8 atoms, 75 k-points, 3 steps): 9 s on 4 vCPUs (AMD EPYC).", "r²SCAN single point with band energies, 2 runs (8 atoms, 75 k-points): 5 s (bands at 21 k-points) and 12 s (bands at 38 k-points) on 4 vCPUs (AMD EPYC).", "Together these used 3.4 vCPU-minutes."]}}